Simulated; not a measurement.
{"formula": "Ba2YbRuO6", "space_group": "Fm-3m", "property": "altermagnetism and spin splitting", "method": {"name": "r²SCAN", "program": "dft", "known_error": "Its classing of a given order agreed with a second analysis for all 137 antiferromagnets in our tests, so it is as sure as the calculated order and structure."}, "notes": ["The values leave out spin–orbit coupling.", "The remaining notes are on the crystal's structure and ground state.", "r²SCAN binds trivalent Yb too weakly, by about 0.6 eV for each Yb atom beyond its usual error, and divalent YbCl₂ by 0.4, in our tests against measurement. It also puts Yb's filled 4f levels too high, which narrows the gap of a compound of divalent Yb or closes it.", "Beside the open 4f shell of trivalent Ce, Eu or Yb, the gap in r²SCAN usually opens at the 4f levels, and was 4 to 8 times too narrow in our tests on five oxides.", "r²SCAN can choose the wrong magnetic order, or give one to a crystal that really has none."], "caution": "The crystal's structure or ground state is in some doubt; see the notes after the results.", "structure": {"cell": {"a": 8.292}, "sites": [["Ba", "8c", 0.25, 0.25, 0.25], ["Yb", "4a", 0, 0, 0], ["Ru", "4b", 0.5, 0.5, 0.5], ["O", "24e", 0.264, 0, 0]], "relaxed_in": "r²SCAN", "starting_structure": "a calculated one from the Materials Project"}, "values": {"is_altermagnet": false, "largest_spin_moment_within_a_sphere_μB": 1.54}, "measured": ["Measured: ordered moment 2.57 μB (for Ru, 10 K, neutron powder diffraction)."], "ground_state": {"method": "r²SCAN", "program": "dft", "energy_above_hull_meV_per_atom": 0, "magnetic_order": "antiferromagnetic"}, "notes_on_the_results": {"notes": ["In the calculated order, Ru spins are opposed in 2/3 of the Ru–Ru pairs at 5.86 Å and in none at 8.29 Å. In the calculated order, Yb spins are opposed in 2/3 of the Yb–Yb pairs at 5.86 Å and in none at 8.29 Å. The real crystal's pattern can be another.", "It isn't an altermagnet, since a translation takes one spin's atoms to the other's, which makes the two spins' bands the same at every k-point. None of the orders that were searched is one.", "The remaining notes are on the crystal's structure and ground state.", "A distortion to a lower symmetry shifts atoms by up to 0.02 Å, which is averaged out in the structure that is given.", "The ground state leaves out spin–orbit coupling, which is strong on Ru, and can change or remove the moments, and with them the order and any gap."]}}